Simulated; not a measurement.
{"formula": "Ba6RhAu2", "space_group": "Pnnm", "property": "orbital make-up of the electronic states", "method": {"name": "r²SCAN, with Löwdin's projections of the states", "program": "our DFT code", "known_error": "In our tests on 61 crystals, our DFT code and VASP agreed within 0.05 eV on a centre and 1 point on a share nine times in ten, but another choice of orbitals often changes a share by 10 to 60% of itself, and typically moves a centre by 0.1 eV, or by 0.3 for an early metal's d and 0.7 for a metal's p."}, "notes": ["Our DFT code projects the states on free atoms' orbitals, made orthogonal by Löwdin's method, and our own script averages over energy, so counts and shares are approximate.", "A shell's centre is the mean energy of the middle 80% of its filled states, over all its element's atoms, and its marks are the means around their 10% and 90% points. Its count includes its share of the bonds, so a formally empty shell has one too.", "Energies are from the Fermi level, and states are counted down to −12 eV, or −17 for Ba 5p. A shell may have gaps between its marks, so its centre is a mean and needn't be a level. Weight in a distant band can pull a mark far out, and the centre too.", "Densities of states are of both spins, and are converged to about 5%, except beside narrow peaks and in dips. Those at the Fermi level are averaged over about 0.1 eV, so beside a steep edge they take in its tail.", "The rest of the states lies in shells that aren't named, such as most elements' outer s, or in no orbital, as between the atoms. Most metals' empty p shells aren't projected on, so their neighbours' counts and shares take in part of that weight.", "The empty d shell of Ba is projected on for the shares, and not for the counts.", "The d shell of Ba is wide enough to take in part of the neighbours' states, so its weight at the Fermi level can be too high.", "These states are calculated without spin–orbit coupling, which would split Au 5d and Ba 5p."], "values": {"filled_shells": {"Ba 5p": {"electrons_per_atom": 6.0, "centre_eV": -14.35, "lower_mark_eV": -14.5, "upper_mark_eV": -14.2}, "Rh 4d": {"electrons_per_atom": 9.1, "centre_eV": -1.88, "lower_mark_eV": -2.0, "upper_mark_eV": -1.7}, "Au 5d": {"electrons_per_atom": 9.8, "centre_eV": -4.81, "lower_mark_eV": -4.9, "upper_mark_eV": -4.7}}, "states_at_the_fermi_level_per_eV_per_atom": 0.56, "mean_states_per_eV_per_atom_in_ranges_from_the_fermi_level": {"−1.5 to 0 eV": 0.52, "−0.3 to 0 eV": 0.47, "0 to 0.3 eV": 0.62, "0 to 1.5 eV": 1.34}, "shares_at_the_fermi_level_percent": {"Ba 5d": 65, "Rh 4d": 2, "Au 5d": 1, "the rest": 33}, "states_at_the_fermi_level_per_eV_per_atom_of_its_element": {"Ba 5d": 0.55, "Rh 4d": 0.092, "Au 5d": 0.013}}, "structure": {"cell": {"a": 7.656, "b": 8.072, "c": 13.633}, "sites": [["Ba", "4g", 0.2205, 0.3168, 0], ["Ba", "8h", 0.2304, 0.8419, 0.1586], ["Rh", "2a", 0, 0, 0], ["Au", "4f", 0, 0.5, 0.1772]], "relaxed_in": "r²SCAN", "starting_structure": "a calculated one from the Alexandria database"}, "ground_state": {"method": "r²SCAN", "program": "our DFT code", "energy_above_hull_meV_per_atom": 0, "magnetic_order": "none"}, "notes_on_the_results": {"notes": ["Within 1.5 eV of the Fermi level the density of states, per eV and atom and averaged over about 0.1 eV, is highest (1.91) at +1.10 eV. Unaveraged, it is under 0.002, as in a gap or a very light band, from about −1.58 to −1.33 eV."]}, "run_times": {"this_property": ["Our DFT code, r²SCAN single point with density of states, 2 runs (18 atoms, 75 k-points, 360-point k-mesh for the density of states): 2.2 to 3.0 min each on 16 vCPUs (Intel Xeon).", "Of these, the runs added for the analysis of the shells (methods run: r²SCAN) used 35 vCPU-minutes.", "Of these, the runs added for the analysis of the Fermi level (methods run: r²SCAN) used 48 vCPU-minutes.", "A calculation may also rest on runs that weren't added for it."]}}